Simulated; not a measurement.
{"formula": "TlAgCd2F8", "space_group": "Pmmm", "property": "optical response and colour of a metal", "method": {"name": "r²SCAN", "program": "dft", "known_error": "In our tests on 21 metals, its reflectance near 633 nm missed the measured one by 4 percentage points in the median, but by 19 to 28 in copper, TiN and AuAl₂, and in an earlier test by 38 in VN."}, "notes": ["The spectrum is that of independent particles, without local fields or spin–orbit coupling. The free electrons' damping isn't calculated, but taken as 0.1 eV. The transitions between bands are smeared by 0.1 eV, and their lifetimes, which would smooth peaks and dips, are left out.", "A reflectance is a flat surface's at normal incidence, and the colour is that of its mirror reflection in daylight. They and ε are means over polarisations. The film is free-standing and has that mean ε, and the sunlight is AM1.5G. The sphere is far smaller than the wavelength, and a value for a range is a mean over photon energy.", "The remaining notes are on the crystal's structure and ground state.", "r²SCAN puts Cu's and Ag's filled d levels too high, so such a compound's gap is typically 1 to 2 eV too narrow, and can close."], "caution": "Some of these results are doubtful; see the notes after them.", "structure": {"cell": {"a": 3.929, "b": 5.442, "c": 7.641}, "sites": [["Tl", "1a", 0, 0, 0], ["Ag", "1c", 0, 0, 0.5], ["Cd", "2t", 0.5, 0.5, 0.2594], ["F", "2o", 0.5, 0.2421, 0], ["F", "2p", 0.5, 0.2629, 0.5], ["F", "4u", 0, 0.2591, 0.2233]], "relaxed_in": "r²SCAN", "starting_structure": "a calculated one from the Alexandria database"}, "values": {"unscreened_plasma_energy_of_free_electrons_eV": null, "polarisation_of_plasmon_and_onset": "none, as they are those of the mean ε", "lowest_plasmon_eV": null, "interband_onset_eV": 4.09, "reflectance_percent": {"450 nm": 8, "550 nm": 7, "633 nm": 7, "650 nm": 7}, "permittivity_at_633_nm": {"ε1": 2.9, "ε2": 0.19}, "interband_ε2": {"0.5 eV": 0.25, "0.75 eV": 0.32, "1 eV": 0.33, "1.25 eV": 0.29, "1.5 eV": 0.29, "2 eV": 0.18, "3 eV": 0.12, "5 eV": 1.1}, "colour_CIELAB": {"L*": 32, "a*": 1, "b*": -3, "C*": 3}, "sunlight_absorbed_by_an_opaque_piece_percent": 93, "daylight_through_a_10_nm_film_percent": 97, "width_of_hyperbolic_range_eV": 0.02, "absorption_of_a_small_sphere_in_water_um2_per_um3": {"400 to 700 nm": 0.88, "700 to 1350 nm": 1.1}, "mean_interband_ε2_from_800_to_2500_nm": 0.3}, "ground_state": {"method": "r²SCAN", "program": "dft", "energy_above_hull_meV_per_atom": 30, "magnetic_order": "none"}, "notes_on_the_results": {"notes": ["In this method it is a semimetal, whose few free carriers depend on how the Fermi level is smeared. Their plasma energy comes out about 0.7 eV (0.8 along a, 0.7 along b and 0.6 along c), which is too rough to count as a value, and the plasmon gets none either.", "Up to 8 eV, the mean ε₂ of the transitions between bands has local peaks of 1.4 at 4.5 eV and 1.8 at 6.8 eV. It first reaches 1 at 4.09 eV.", "Between 0.5 and 5 eV, a small sphere of it in water absorbs with its most prominent peak at 1.52 eV, where its cross-section for each volume is 1.2 μm² per μm³ and ε is 2.8 + 0.60i. By 5 eV that cross-section has risen further, to 14. The sphere's plasmon needs ε₁ near −3.5 and a small ε₂.", "From 0.35 eV to 0.48 eV, ε₁ is negative for one polarisation and positive for another. But to count as hyperbolic it has to be larger in size than ε₂ in both, and no such range is 0.05 eV wide. Within that stretch it comes nearest at 0.40 eV, where ε is −1.3 + 1.2i along a, −0.78 + 1.1i along b and 0.97 + 0.71i along c."]}, "run_times": {"this_property": ["r²SCAN single point with independent-particle optics (12 atoms, 378 k-points, 189-point k-mesh for the optics, 117 bands, k·p interpolation between the k-points): 1.7 min on 4 vCPUs (Intel Xeon)."]}}